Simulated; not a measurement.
{"formula": "V4FeGe3", "space_group": "I4/mcm", "property": "relaxed structure and formation energy", "method": {"name": "r²SCAN", "program": "dft", "known_error": "On magnetic metals in our tests, it missed measured formation enthalpies by 0.08 eV per atom and volumes by 2% on average. Its competing phases and elements may have used any of our builds. Put on one zero, their energies agreed within 0.13 meV per atom in nine of ten, but about one magnetic run in fifty ended in another state."}, "notes": ["A learned potential took the relaxation's first steps, and DFT finished it. No distortion of lower symmetry was looked for, except any that an order of spins or orbitals brings, so the crystal may be unstable against one.", "The hull is built from a list of measured and predicted phases of these elements, in the same method. Most of those were relaxed by a learned potential and then loosely by DFT, which in a few left the potential's cell as it was.", "In our tests the cohesive energies of 22 transition metals missed by 0.4 eV per atom on average, and a compound carries its elements' errors in proportion.", "The states at the Fermi level are averaged over about 0.1 eV.", "A label such as Ge1 counts that element's sites, in the structure's order.", "The formation energy is relative to bcc V, ferromagnetic bcc Fe and diamond Ge.", "Our list of phases has no other structure of this formula, so none was compared.", "r²SCAN puts the magnetic metals Cr, Fe and Co too low in energy beside many of their compounds, so one that has been made can seem unstable, most of all where that element is among its competing phases. In our tests, the formation energies of CoSb, Co₂P, Zr₂Co, HfCo₂, FeGe, FeSi and Cr₃Si lay about 0.1 to 0.2 eV per atom above measured ones, but those of Pt's alloys with Cr or Fe (CrPt₃, FePt, FePt₃ and Fe₃Pt) lay about as far below.", "r²SCAN can give a metal moments that are too large, or that the real one lacks, and can choose the wrong order."], "caution": "Some of these results are doubtful; see the notes after them.", "structure": {"cell": {"a": 9.606, "c": 4.802}, "sites": [["V", "16k", 0.0794, 0.2252, 0], ["Fe", "4b", 0, 0.5, 0.25], ["Ge", "4a", 0, 0, 0.25], ["Ge", "8h", 0.1615, 0.6615, 0]], "relaxed_in": "r²SCAN", "before_relaxation": {"source": "a calculated one from the Alexandria database", "space_group": "I4/mcm", "cell": {"a": 9.503, "c": 4.803}, "sites": [["V", "16k", 0.0803, 0.2262, 0], ["Fe", "4b", 0, 0.5, 0.25], ["Ge", "4a", 0, 0, 0.25], ["Ge", "8h", 0.1602, 0.6602, 0]]}}, "values": {"formation_energy_eV_per_atom": -0.351, "energy_above_hull_meV_per_atom": 0, "cohesive_energy_eV_per_atom": 4.72, "band_gap_eV": 0.0, "states_at_fermi_level_per_eV_per_atom": 0.38, "unenhanced_sommerfeld_coefficient_mJ_per_K2_per_mol_of_atoms": 0.88, "density_g_per_cm3": 7.16, "volume_Å3_per_atom": 13.85, "magnetic_order": "ferrimagnetic", "kind_of_order_is_decided_in_this_method": true, "net_moment_μB_per_formula_unit": 2.87, "dimensions_of_bonding": 3, "is_polar": false, "nearest_neighbours_Å": {"Fe–Fe": 2.4, "Ge–Ge": 2.4, "Fe–Ge": 2.5, "V–Ge": 2.56}, "neighbours": {"V": "6 Ge (2 at 2.56, 2 at 2.59 and 2 at 2.75 Å), 7 V at 2.65 to 3.24 Å and 2 Fe at 3.00 Å", "Fe": "2 Fe at 2.40 Å, 4 Ge at 2.50 Å and 8 V at 3.00 Å", "Ge1": "2 Ge at 2.40 Å and 8 V at 2.59 Å", "Ge2": "2 Fe at 2.50 Å and 8 V (4 at 2.56 and 4 at 2.75 Å)"}, "lowest_mixture_of_other_formulas": [{"formula": "V5Ge3", "space_group": "I4/mcm", "share_of_atoms": 0.8, "formation_energy_eV_per_atom": -0.422, "structure_is_from": "the Materials Project"}, {"formula": "Fe3Ge", "space_group": "Pm-3m", "share_of_atoms": 0.167, "formation_energy_eV_per_atom": -0.075, "structure_is_from": "the Materials Project"}, {"formula": "Ge", "share_of_atoms": 0.033}], "energy_above_that_mixture_meV_per_atom": -1}, "notes_on_the_results": {"notes": ["In its magnetic order, a distortion shifts atoms by up to 0.02 Å, which is averaged out in the structure that is given."]}, "run_times": {"relaxation_and_ground_state": ["The learned potential PET-OMat, first guess at the structure, which DFT may not use (16 atoms): 9 s on 4 vCPUs (Intel Xeon).", "r²SCAN single point, 2 runs (16 atoms): 18 s (45 k-points, spin-polarised) and 23 s (256 k-points, light settings) on 4 vCPUs (Intel Xeon).", "r²SCAN single point, 82 runs (spin-polarised): from 14 s to 4.9 min (both of those: 16 atoms, 256 k-points, light settings) on 16 vCPUs, summing to 82 min.", "r²SCAN relaxation, 4 runs (spin-polarised): from 20 s (16 atoms, 180 k-points, 6 steps) to 65 s (32 atoms, 90 k-points, 6 steps) on 16 vCPUs (Intel Xeon), summing to 2.2 min.", "r²SCAN single point (16 atoms, 45 k-points, spin-polarised): 57 s on 4 vCPUs (Intel Xeon).", "r²SCAN single point with band energies (16 atoms, 375 k-points, bands at 166 k-points, spin-polarised): 73 s on 16 vCPUs (Intel Xeon).", "Together these used 23 vCPU-hours."]}}